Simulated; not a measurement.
{"formula": "Sc5Au4Al", "space_group": "P4/mmm", "property": "orbital make-up of the electronic states", "method": {"name": "r²SCAN, with Löwdin's projections of the states", "program": "our DFT code", "known_error": "In our tests on 61 crystals, our DFT code and VASP agreed within 0.05 eV on a centre and 1 point on a share nine times in ten, but another choice of orbitals often changes a share by 10 to 60% of itself, and typically moves a centre by 0.1 eV, or by 0.3 for an early metal's d and 0.7 for a metal's p."}, "notes": ["Our DFT code projects the states on free atoms' orbitals, made orthogonal by Löwdin's method, and our own script averages over energy, so counts and shares are approximate.", "A shell's centre is the mean energy of the middle 80% of its filled states, over all its element's atoms, and its marks are the means around their 10% and 90% points. Its count includes its share of the bonds, so a formally empty shell has one too.", "Energies are from the Fermi level, and states are counted down to −12 eV, or −17 for Sc 3d and Al 3p. A shell may have gaps between its marks, so its centre is a mean and needn't be a level. Weight in a distant band can pull a mark far out, and the centre too.", "Densities of states are of both spins, and are converged to about 5%, except beside narrow peaks and in dips. Those at the Fermi level are averaged over about 0.1 eV, so beside a steep edge they take in its tail.", "The rest of the states lies in shells that aren't named, such as most elements' outer s, or in no orbital, as between the atoms. Most metals' empty p shells aren't projected on, so their neighbours' counts and shares take in part of that weight.", "The d shell of Sc is wide enough to take in part of the neighbours' states, so its weight in the filled states and at the Fermi level can be too high.", "These states are calculated without spin–orbit coupling, which would split Au 5d."], "structure": {"cell": {"a": 3.378, "c": 16.998}, "sites": [["Sc", "1a", 0, 0, 0], ["Sc", "2g", 0, 0, 0.2001], ["Sc", "2g", 0, 0, 0.3987], ["Au", "2h", 0.5, 0.5, 0.0986], ["Au", "2h", 0.5, 0.5, 0.3049], ["Al", "1d", 0.5, 0.5, 0.5]], "relaxed_in": "r²SCAN", "starting_structure": "a calculated one from the Alexandria database"}, "values": {"filled_shells": {"Sc 3d": {"electrons_per_atom": 1.9, "centre_eV": -2.33, "lower_mark_eV": -5.7, "upper_mark_eV": -0.2}, "Au 5d": {"electrons_per_atom": 9.6, "centre_eV": -5.22, "lower_mark_eV": -6.0, "upper_mark_eV": -4.1}, "Al 3p": {"electrons_per_atom": 2.6, "centre_eV": -2.58, "lower_mark_eV": -5.9, "upper_mark_eV": -0.8}}, "states_at_the_fermi_level_per_eV_per_atom": 0.59, "mean_states_per_eV_per_atom_in_ranges_from_the_fermi_level": {"−1.5 to 0 eV": 0.56, "−0.3 to 0 eV": 0.62, "0 to 0.3 eV": 0.64, "0 to 1.5 eV": 1.14}, "shares_at_the_fermi_level_percent": {"Sc 3d": 65, "Au 5d": 7, "Al 3p": 4, "the rest": 25}, "states_at_the_fermi_level_per_eV_per_atom_of_its_element": {"Sc 3d": 0.76, "Au 5d": 0.099, "Al 3p": 0.24}}, "ground_state": {"method": "r²SCAN", "program": "our DFT code", "energy_above_hull_meV_per_atom": 27, "magnetic_order": "none"}, "notes_on_the_results": {"notes": ["Within 1.5 eV of the Fermi level the density of states, per eV and atom and averaged over about 0.1 eV, is highest (1.53) at +0.65 eV. Within 1.5 eV of the Fermi level it is lowest (0.50) at the lower end of that range."]}, "run_times": {"this_property": ["Our DFT code, r²SCAN single point with density of states (10 atoms, 363 k-points, 1,444-point k-mesh for the density of states): 17 s on 16 vCPUs (AMD EPYC)."]}}